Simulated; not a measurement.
{"formula": "YOF", "space_group": "R-3m", "property": "point defect", "of": {"defect": "interstitial W"}, "method": {"name": "DD-RSH-CAM supercell at one k-point, with the atoms relaxed from where r²SCAN left them after a search in PBEsol, and corrected for its size, with r²SCAN's changes of energy in a larger supercell of 132 atoms", "program": "VASP 6.6.1, with our DFT code for the band gap and the permittivities, and pydefect 0.10.1 for the correction", "known_error": "Only four levels of V to Ni in semiconductors were checked, which were 0.5 eV from measured ones on average and up to 1.2; those tests had no larger supercell, no relaxation in the hybrid and no 4d or 5d guest. This method failed a later check on impurities of many sorts, though it would have passed without the cases in Ge. It missed 6 of 24 measured levels, and we allowed at most a fifth. With each missed one put at a band edge, it was off by 19% of the gap on average, and a guess of mid-gap by 28%. That leaves out 82 more, which it hadn't settled or hadn't been run for. Of the 17 in hosts other than Ge it missed 3, and was off by 14%, against that guess's 25%."}, "notes": ["Charges from +6 to 0 were calculated, in a supercell of 66 atoms whose images lie 10.0 Å apart. There, at one mean-value k-point, away from Γ, VASP relaxed 22 defect structures with PBEsol, and then, with r²SCAN, the best at each charge that the defect held. A relaxation stops, often at its first step in the second functional, once it is predicted to gain under 4 meV more in the first or 8 meV in the second, and that gain is counted. One that runs out of steps may have up to 50 meV left. The size correction (after Kumagai and Oba) uses a static permittivity of 11.7 to 12.5 by axis.", "Each charge's spin was chosen at a k-point that splits degenerate levels, and in PBEsol unless another came close there, so a higher one may be the true one. Only its likeliest places were calculated, so a lower one may have been missed. Only the nearest neighbours are listed, so longer bonds may be left out.", "Spin–orbit coupling is left out, though it is strong in the 5d shell of W, so any level or spin that involves that shell is less sure.", "The remaining notes are on the crystal's structure and ground state.", "The gap in r²SCAN is typically 20 to 30% too narrow, by our tests."], "caution": "Some of these results are doubtful; see the notes after them.", "structure": {"cell": {"a": 3.797, "c": 18.905}, "sites": [["Y", "6c", 0, 0, 0.2415], ["O", "6c", 0, 0, 0.1213], ["F", "6c", 0, 0, 0.3696]], "relaxed_in": "r²SCAN", "starting_structure": "a measured one from the Crystallography Open Database"}, "values": {"host_band_gap_eV": 8.54, "stable_charges": [6, 4, 3, 2, 1, 0], "further_charges_may_be_stable": true, "transition_levels": [{"charges": "+6/+4", "above_valence_band_eV": 2.5, "below_conduction_band_eV": 6.04}, {"charges": "+4/+3", "above_valence_band_eV": 3.56, "below_conduction_band_eV": 4.97}, {"charges": "+3/+2", "above_valence_band_eV": 3.79, "below_conduction_band_eV": 4.75}, {"charges": "+2/+1", "above_valence_band_eV": 5.74, "below_conduction_band_eV": 2.79}, {"charges": "+1/0", "above_valence_band_eV": 6.89, "below_conduction_band_eV": 1.65}], "capture_of_a_carrier": {"charge_before": 3, "captures": "electron", "zero_phonon_line_eV": 4.75, "relaxation_energy_eV": 0.98, "mean_phonon_energy_meV": 62, "huang_rhys_factor": 15.8, "classical_barrier_to_nonradiative_capture_eV": 3.6, "emission_peak_if_radiative_eV": 3.77, "emission_width_at_300_K_eV": 0.64}}, "ground_state": {"method": "r²SCAN", "program": "our DFT code", "energy_above_hull_meV_per_atom": 0, "magnetic_order": "none"}, "notes_on_the_results": {"notes": ["VASP then relaxed the perfect cell and seven of the defect's structures in DD-RSH-CAM, on the same lattice. The perfect cell's atoms moved by up to 0.02 Å, which gained 0.03 eV, and the defect's structures were given the same moves beforehand. The valence-band top is the perfect cell's highest level, moved by r²SCAN's step from its k-point to the true top, and the gap of 8.5 eV is DD-RSH-CAM's by our DFT code. DD-RSH-CAM's share of exact exchange falls from 100% at short range to 31% at long range, which is the inverse of the crystal's electronic permittivity, and is half way between at 0.3 Å.", "With r²SCAN, VASP also relaxed the states that are stable or nearly so in a larger supercell, of 132 atoms whose images lie 12.8 Å apart, and corrected them likewise. That changed their energies by −0.93 eV at +6, −0.61 eV at +5, −0.36 eV at +4, −0.29 eV at +3, −0.14 eV at +2, 0.00 eV at +1 and +0.04 eV at 0. DD-RSH-CAM wasn't run in that cell, and its energies at those charges are given the same changes. A still larger cell might move a level by up to as much again, either way.", "As the Fermi level rises through the gap, the defect's charge goes from +6 to +4, then +3, then +2, then +1, then 0. (+6/+4) lies 2.50 eV above the valence-band top and 6.04 eV below the conduction-band bottom. It takes more than one electron at once, but there the charge +5 lies 0.05 eV higher, so near that a negative U isn't shown. (+4/+3) lies 3.56 eV above the valence-band top and 4.97 eV below the conduction-band bottom. (+3/+2) lies 3.79 eV above the valence-band top and 4.75 eV below the conduction-band bottom. (+2/+1) lies 5.74 eV above the valence-band top and 2.79 eV below the conduction-band bottom. (+1/0) lies 6.89 eV above the valence-band top and 1.65 eV below the conduction-band bottom. No negative state was found to be stable in the gap.", "Counting from the valence-band top, the study from r²SCAN's energies, in HSE06's gap of 6.6 eV, has (+6/+4) at 1.45 eV; (+4/+3) at 2.24 eV; (+3/+2) at 2.53 eV; (+2/+1) at 4.40 eV; (+1/0) at 5.47 eV. That puts (+6/+4) 5.19 eV, (+4/+3) 4.41 eV, (+3/+2) 4.11 eV, (+2/+1) 2.25 eV and (+1/0) 1.17 eV below HSE06's conduction-band bottom.", "At a charge of +4, with two unpaired electrons and 83% of the atoms' spin on one W, it has 6 O at 2.04 to 2.10 Å and 1 F at 2.11 Å. At a charge of +3, with one unpaired electron and 86% of the atoms' spin on one W, it has 6 O at 2.17 Å and 2 F at 2.24 Å. At a charge of +2, it has 6 O at 2.22 Å and 2 F at 2.26 Å. At a charge of +6, it has 6 O at 1.91 Å, and 4 O atoms have moved 0.6 to 0.7 Å towards it. At a charge of +1, with one unpaired electron and 89% of the atoms' spin on one W, it has 6 O at 2.23 Å and 2 F at 2.68 Å.", "The defect's own relaxation in DD-RSH-CAM gained 0.18 eV at +6, 0.13 eV at +5, 0.08 eV at +4, 0.04 eV at +3, 0.02 eV at +2, 0.02 eV at +1 and 0.04 eV at 0.", "At a charge of +3 the defect can capture an electron from the conduction-band bottom, which frees 4.75 eV. The atoms then move, by 1.4 amu^½ Å in mass-weighted distance, and give 0.98 eV to phonons, so the emission peaks at 3.77 eV. Of that relaxation, 0.49 eV is the correction for the cell's size, mostly for the ions' polarisation beyond it. The motion and its forces are only those within the cell. By the forces that set off that motion, the phonons' mean energy is 62 meV, and so the Huang–Rhys factor is 16. That makes the band 0.58 eV wide at half its height in the cold, and 0.64 eV at 300 K. The two states' parabolas cross 3.6 eV up, which is the classical barrier to capture without light. Any error in DD-RSH-CAM's gap passes into these energies. Stiff modes rule the phonons' mean energy, so the Huang–Rhys factor is a lower bound. This isn't the light of a transition within W's own d or f shells, which wasn't calculated. This hybrid's light wasn't checked against measurement.", "Where W has a partly filled d or f shell, its levels are less sure, since its starting structures and spins come from semilocal functionals, and a hybrid too can misplace such a shell. No run was made at a negative charge, since the search stops where PBEsol shows no level of the defect's own for more electrons, so such a state isn't ruled out. At a charge of +6 the correction for the cell's size is 7.6 eV. It takes the charge as a point, and hasn't been tested here at so high a charge, so what rests on that state is less sure than usual.", "The charge +3 is stable by only 0.11 eV, which is within this method's error, so it may not be stable at all. In our tests on nine oxides of Zn, Cd or main-group metals, DD-RSH-CAM's gap was always wider than the measured one, by 0.7 eV on average. So this gap may be too wide, and levels may lie nearer one edge or both than is given.", "The functionals r²SCAN, HSE06 and DD-RSH-CAM agree that this defect can turn positive (a donor level), but not on its charges: in r²SCAN and DD-RSH-CAM it is stable at a charge of +6, +4, +3, +2, +1 and 0; in HSE06 at +6, +5, +4, +3, +2, +1 and 0. A level counts here however deep it is, and needn't dope the crystal. Further charges may be stable in each. Of the levels that can be compared, (+4/+3) differs most: r²SCAN, HSE06 and DD-RSH-CAM put it 34%, 34% and 42% of the way up their gaps, and differ by 8% of the gap. These results aren't independent: each hybrid starts from r²SCAN's structures and spins and tries no other charge, and r²SCAN takes HSE06's band edges.", "Across a series of dopants between the atoms in this crystal, r²SCAN, HSE06 and DD-RSH-CAM mostly agree on the trend of the levels that all three give as values. Among 5 dopants, 20 pairs of those levels have the same charges and lie at least 5% of the gap apart in some functional, and all three put 18 of these pairs in the same order. That leaves out any level that one of them doesn't settle, on which they may agree less. On whether a dopant can turn positive, negative, both or neither anywhere in the gap, they agree for 5 of the 5 whose stable charges all three give."]}, "run_times": {"this_property": ["Our DFT code, r²SCAN DFPT permittivity and Born charges with their ground state (6 atoms, 108 k-points, further k-points of its own for the field's response): 13 s on 4 vCPUs (Intel Xeon Platinum 8375C).", "Our DFT code, RPA@r²SCAN dielectric matrix at one q-point with its ground state (6 atoms, 4 k-points, 706 empty bands, 150 eV screening cutoff): 6 s on 4 vCPUs (Intel Xeon).", "Our DFT code, DD-RSH-CAM single point (6 atoms, 64 k-points): 18 s on 16 vCPUs (AMD EPYC).", "Our DFT code, DD-RSH-CAM's screened stand-in single point with band energies (6 atoms, 64 k-points, bands at 4 k-points): 10 s on 16 vCPUs (AMD EPYC).", "Our DFT code, r²SCAN single point (6 atoms, 108 k-points): 3 s on 4 vCPUs (AMD EPYC).", "Our DFT code, HSE06 single point with band energies (6 atoms, 64 k-points, bands at 4 k-points): 24 s on 16 vCPUs (Intel Xeon).", "Our DFT code, r²SCAN single point with band energies (6 atoms, 256 k-points, bands at 4 k-points): 3 s on 4 vCPUs (AMD EPYC).", "Our DFT code, r²SCAN DFPT Γ-point phonons, permittivity and Born charges with their ground state (6 atoms, 108 k-points, further k-points of its own for the field's response): 9 s on 4 vCPUs (AMD EPYC).", "pydefect, finite-size charge corrections, 40 runs: 2 to 4 s each on 4 vCPUs, summing to 94 s.", "Its runs, timed or not, include those on the perfect crystal, and the semilocal search for the defect's structures."]}}